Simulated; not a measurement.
{"material": "amorphous SiO₂/largely crystalline HfO₂ with an oxide layer of 50% Ba and 50% V", "family": "dipole layers between amorphous silica and largely crystalline hafnia", "design": {"dopant": "Ba", "codopant": "V", "share": 50}, "added_cations_1e14_per_cm2": {"Ba": 3.63, "V": 3.63}, "method": "Learned potentials made this structure. NEP89 quenched the two films, and PET-MAD relaxed them, and then, with every mass set to 25 u, melted the middle of the stack at 5000 K, held it at 3200 K for 4.5 ps, cooled it to 1400 K in 9 ps and then to 100 K, and relaxed it. r²SCAN at 500 eV (PAW, Γ point, dipole correction) then relaxed it for up to 12 steps, towards 0.12 eV/Å. Atoms tagged 0 stayed where the potentials put them, and those tagged 2 moved as one body. The undoped stacks' and crystalline oxides' values were calculated beforehand in the DFT code, with the same PAW files. A threshold shift is the vacuum step of a blank, which is the same stack with a layer of HfO₂, less this stack's.", "check_against_measurements": "This method missed its check: for six elements, differences between mean shifts were 0.32 V off, where 0.25 was allowed and predicting no change gives 0.44. That supports a large change's direction, and not its size. The other quantities are unchecked. No measured shift was compared for Ba. No measured shift was compared for V.", "limits": "There is no silicon channel, gate metal or fixed charge, and the layer was put at the interface by hand. The potentials have no explicit long-range electrostatics. PET-MAD's energies favour large dipoles more than r²SCAN's do, so it probably exaggerates differences between layers. The slab's free faces can set its gap. The melt's height is fixed by an assumed volume for each oxide, which the added thickness mostly repeats.", "note": "This is one small glass. Its step scatters from glass to glass by 0.6 to 1.2 V, depending on the layer, so only the mean of many is a prediction. A state's shares are as the DFT code divides it among the atoms, and another division would give other shares.", "zero_of_the_shifts": "The blank only adds HfO₂ to HfO₂, which should shift nothing, yet its vacuum step lies 0.26 ± 0.05 V from that of the stack with no layer, for an unknown cause. So the zero of these shifts is unsure by about that much, and those from the blank were mostly more negative than the measured ones.", "threshold_shift_of_all_cells_V": {"mean": -0.621, "standard_error": 0.083, "cells": 127, "mean_from_the_stack_with_no_layer": -0.362}, "r2SCAN": {"vacuum_step_hafnia_less_silica_eV": -3.222, "slab_gap_eV": 2.069, "highest_filled_state_shares": {"O": 0.94, "Si": 0.06, "Hf": 0.0, "V": 0.0, "Ba": 0.0}, "lowest_empty_state_shares": {"O": 0.27, "Si": 0.0, "Hf": 0.02, "V": 0.7, "Ba": 0.01}, "threshold_shift_V": 2.474, "largest_force_left_eV_per_angstrom": 0.07, "dopants": {"Ba": {"effective_coordination_number": 5.61, "oxygen_bond_angstrom": 2.717, "share_of_its_oxygens_on_Si": 0.33, "share_of_its_oxygens_on_Hf": 0.33}, "V": {"effective_coordination_number": 3.77, "oxygen_bond_angstrom": 1.703, "share_of_its_oxygens_on_Si": 0.19, "share_of_its_oxygens_on_Hf": 0.38}}, "Si_O_Si_bridges": 45, "oxygens_on_one_Si": 6, "O_O_bonds": 0}, "structure_from_the_learned_potentials": {"cell_angstrom": [10.5, 10.5, 29.0], "elements": "O Si Si O Si Si O O O O O O O O Si Si O Si O O Si O Si O O O O O O O O O Si Si Si Si O Si O O O O O O O O O Si Si Si O O Si O Si Si Si O O Si O Si O O O O O O O O Si O O O O Hf O Hf Hf O O Hf O O Hf O O O O O O O O O Hf O O O O Hf Hf O Hf Hf Hf O O Hf O Hf O O Hf Hf Hf O Hf O Hf Hf O Hf O O O O O O O O O O O O Hf O O Hf O O Hf Hf O O V Ba V O V O O Ba V O O O Ba O O O O O O O O Ba", "tags": "0011110101001001111010101000011110000011100111111000010001011110000010012121122121112112222211121212122112222122222112121111111221211112222112121111111111111111111111", "positions_angstrom": [[3.792, 8.636, 7.416], [7.759, 6.128, 5.683], [9.526, 1.26, 9.266], [4.504, 10.273, 11.965], [0.03, 8.759, 8.717], [1.402, 7.966, 11.428], [2.529, 9.743, 5.487], [3.074, 8.225, 11.51], [0.84, 8.974, 7.29], [9.622, 7.402, 8.687], [9.82, 1.981, 7.819], [0.315, 0.647, 5.799], [1.008, 8.548, 9.989], [5.934, 2.507, 5.393], [5.158, 8.145, 8.157], [5.32, 1.138, 11.514], [7.524, 3.814, 11.752], [3.212, 1.165, 8.766], [2.678, 2.506, 9.592], [5.305, 6.587, 7.775], [1.422, 5.068, 12.271], [7.894, 6.068, 7.294], [7.53, 2.592, 12.791], [7.062, 10.428, 5.347], [6.4, 3.315, 9.416], [6.581, 5.103, 5.235], [7.075, 1.338, 7.545], [5.059, 8.904, 5.11], [7.426, 7.683, 5.274], [4.964, 8.483, 9.752], [0.782, 8.615, 12.741], [5.845, 0.667, 10.092], [7.269, 4.456, 10.218], [0.003, 4.905, 5.822], [1.467, 10.311, 6.572], [2.9, 5.617, 5.616], [6.392, 8.9, 7.415], [5.436, 4.038, 5.7], [6.466, 5.784, 10.525], [7.815, 2.333, 16.664], [10.448, 1.797, 10.576], [0.161, 3.307, 5.669], [8.515, 2.015, 5.496], [6.978, 3.104, 14.252], [2.839, 1.123, 15.053], [9.756, 10.151, 9.038], [4.013, 4.81, 9.577], [10.451, 2.394, 12.091], [6.483, 1.711, 8.983], [7.073, 1.446, 5.926], [10.377, 5.223, 7.421], [4.625, 1.343, 8.124], [3.629, 8.592, 5.78], [8.693, 4.87, 9.474], [6.535, 8.962, 5.776], [9.963, 1.967, 6.198], [4.356, 5.309, 8.04], [2.77, 4.322, 11.717], [9.2, 5.596, 5.101], [3.518, 3.526, 10.489], [3.07, 10.408, 9.829], [3.933, 9.372, 10.675], [8.045, 1.554, 9.758], [1.372, 5.433, 5.148], [4.016, 4.548, 5.029], [2.956, 5.472, 7.241], [5.168, 4.098, 7.315], [2.117, 0.875, 7.645], [1.05, 1.821, 13.144], [3.246, 7.139, 5.208], [9.157, 5.873, 8.274], [4.545, 2.587, 11.399], [4.319, 7.397, 23.971], [9.524, 3.647, 18.368], [0.821, 10.211, 23.926], [6.028, 10.394, 19.844], [4.534, 6.414, 19.704], [0.821, 3.591, 22.436], [4.321, 8.843, 22.449], [0.658, 2.315, 16.304], [6.073, 5.006, 21.954], [2.576, 5.26, 19.787], [7.645, 6.346, 19.645], [6.053, 1.323, 18.424], [4.32, 3.59, 22.438], [5.893, 5.746, 15.138], [5.886, 8.129, 14.067], [6.073, 10.256, 21.965], [0.82, 4.956, 23.911], [7.818, 10.21, 23.926], [7.823, 4.958, 23.911], [2.571, 5.005, 21.955], [7.836, 3.876, 20.346], [4.502, 7.816, 16.443], [2.523, 0.071, 19.774], [7.818, 2.153, 23.967], [9.596, 9.172, 18.23], [7.818, 7.397, 23.97], [6.356, 0.472, 15.258], [6.07, 6.253, 23.541], [7.968, 7.938, 18.439], [4.319, 2.151, 23.969], [0.821, 8.844, 22.451], [1.032, 2.744, 18.226], [7.687, 2.611, 18.663], [2.571, 2.476, 22.154], [9.571, 7.73, 22.16], [7.82, 8.844, 22.45], [9.569, 10.256, 21.97], [6.051, 5.152, 19.934], [6.07, 7.73, 22.158], [2.57, 10.257, 21.967], [9.57, 6.251, 23.541], [9.569, 1.009, 23.55], [2.57, 6.252, 23.541], [0.843, 9.111, 20.272], [9.623, 5.181, 19.763], [0.82, 2.153, 23.966], [9.629, 10.319, 19.907], [6.07, 1.005, 23.548], [4.286, 1.119, 20.073], [0.837, 7.764, 18.385], [4.954, 2.539, 16.425], [2.674, 3.955, 18.251], [2.663, 1.452, 18.223], [6.56, 1.329, 12.514], [8.033, 1.059, 19.868], [9.57, 2.478, 22.156], [4.324, 10.209, 23.923], [4.305, 3.857, 20.276], [4.322, 4.956, 23.912], [4.236, 9.136, 20.252], [0.789, 6.397, 19.982], [0.58, 1.158, 19.512], [4.122, 7.994, 18.459], [9.571, 5.005, 21.954], [6.069, 2.477, 22.155], [7.819, 3.592, 22.437], [2.571, 7.731, 22.159], [0.874, 3.894, 20.185], [4.355, 2.548, 18.509], [2.57, 1.007, 23.549], [7.875, 9.054, 20.291], [0.82, 7.397, 23.97], [5.939, 7.35, 15.545], [5.112, 6.02, 12.407], [0.736, 6.256, 15.173], [1.79, 5.657, 13.766], [6.39, 2.031, 15.661], [2.497, 9.218, 18.266], [0.562, 10.375, 15.057], [2.989, 9.17, 14.44], [1.237, 1.394, 14.912], [0.19, 4.021, 12.148], [7.449, 7.545, 16.477], [6.131, 3.95, 18.359], [8.375, 4.86, 15.941], [9.047, 2.023, 12.885], [1.146, 6.356, 11.344], [0.499, 4.999, 16.18], [2.552, 6.672, 18.295], [1.131, 7.62, 16.196], [9.598, 6.575, 18.159], [9.708, 6.57, 14.53], [6.072, 8.862, 18.466], [9.147, 9.12, 14.041]]}, "structure_after_r2SCAN": {"cell_angstrom": [10.5, 10.5, 29.0], "elements": "O Si Si O Si Si O O O O O O O O Si Si O Si O O Si O Si O O O O O O O O O Si Si Si Si O Si O O O O O O O O O Si Si Si O O Si O Si Si Si O O Si O Si O O O O O O O O Si O O O O Hf O Hf Hf O O Hf O O Hf O O O O O O O O O Hf O O O O Hf Hf O Hf Hf Hf O O Hf O Hf O O Hf Hf Hf O Hf O Hf Hf O Hf O O O O O O O O O O O O Hf O O Hf O O Hf Hf O O V Ba V O V O O Ba V O O O Ba O O O O O O O O Ba", "tags": "0011110101001001111010101000011110000011100111111000010001011110000010012121122121112112222211121212122112222122222112121111111221211112222112121111111111111111111111", "positions_angstrom": [[3.792, 8.636, 7.416], [7.759, 6.128, 5.683], [9.487, 1.231, 9.22], [4.528, 10.248, 11.953], [0.006, 8.754, 8.683], [1.426, 7.929, 11.304], [2.529, 9.743, 5.487], [3.084, 8.225, 11.457], [0.84, 8.974, 7.29], [9.608, 7.394, 8.717], [9.82, 1.981, 7.819], [0.315, 0.647, 5.799], [1.047, 8.591, 9.908], [5.934, 2.507, 5.393], [5.158, 8.145, 8.157], [5.35, 1.095, 11.47], [7.558, 3.814, 11.671], [3.209, 1.168, 8.752], [2.68, 2.515, 9.556], [5.305, 6.587, 7.775], [1.458, 5.063, 12.088], [7.894, 6.068, 7.294], [7.609, 2.548, 12.637], [7.062, 10.428, 5.347], [6.382, 3.283, 9.396], [6.581, 5.103, 5.235], [7.075, 1.338, 7.545], [5.059, 8.904, 5.11], [7.426, 7.683, 5.274], [4.978, 8.464, 9.758], [0.779, 8.513, 12.628], [5.848, 0.592, 10.05], [7.298, 4.428, 10.132], [0.003, 4.905, 5.822], [1.467, 10.311, 6.572], [2.9, 5.617, 5.616], [6.392, 8.9, 7.415], [5.436, 4.038, 5.7], [6.528, 5.784, 10.375], [8.151, 2.279, 16.371], [10.484, 1.765, 10.455], [0.161, 3.307, 5.669], [8.515, 2.015, 5.496], [7.102, 3.023, 14.124], [2.965, 1.058, 14.772], [9.681, 10.113, 9.011], [4.049, 4.81, 9.587], [10.514, 2.409, 11.928], [6.445, 1.684, 8.958], [7.073, 1.446, 5.926], [10.377, 5.223, 7.421], [4.625, 1.343, 8.124], [3.629, 8.592, 5.78], [8.739, 4.812, 9.437], [6.535, 8.962, 5.776], [9.963, 1.967, 6.198], [4.356, 5.309, 8.04], [2.807, 4.265, 11.676], [9.2, 5.596, 5.101], [3.561, 3.49, 10.45], [3.079, 10.429, 9.834], [3.951, 9.382, 10.646], [8.026, 1.538, 9.768], [1.372, 5.433, 5.148], [4.016, 4.548, 5.029], [2.956, 5.472, 7.241], [5.168, 4.098, 7.315], [2.117, 0.875, 7.645], [1.182, 1.857, 12.905], [3.246, 7.139, 5.208], [9.157, 5.873, 8.274], [4.576, 2.536, 11.353], [4.594, 7.426, 23.584], [9.781, 3.691, 18.042], [1.097, 10.24, 23.539], [6.302, 10.413, 19.458], [4.808, 6.429, 19.289], [1.096, 3.62, 22.049], [4.597, 8.872, 22.062], [0.838, 2.371, 16.007], [6.348, 5.035, 21.568], [2.855, 5.295, 19.397], [7.889, 6.374, 19.265], [6.342, 1.351, 18.05], [4.595, 3.619, 22.052], [6.04, 5.797, 14.754], [6.207, 8.189, 13.713], [6.348, 10.285, 21.578], [1.095, 4.985, 23.524], [8.094, 10.239, 23.539], [8.098, 4.986, 23.524], [2.846, 5.034, 21.568], [8.089, 3.912, 19.985], [4.727, 7.872, 16.073], [2.782, 0.1, 19.389], [8.093, 2.182, 23.58], [9.837, 9.217, 17.852], [8.093, 7.426, 23.583], [6.723, 0.335, 15.084], [6.345, 6.281, 23.154], [8.226, 7.968, 18.064], [4.594, 2.18, 23.582], [1.096, 8.873, 22.065], [1.285, 2.79, 17.89], [7.972, 2.635, 18.332], [2.846, 2.505, 21.767], [9.846, 7.759, 21.773], [8.096, 8.872, 22.063], [9.844, 10.285, 21.583], [6.314, 5.166, 19.54], [6.345, 7.758, 21.772], [2.845, 10.286, 21.58], [9.845, 6.28, 23.154], [9.844, 1.038, 23.164], [2.845, 6.281, 23.154], [1.106, 9.137, 19.894], [9.879, 5.229, 19.395], [1.096, 2.182, 23.579], [9.892, 10.349, 19.523], [6.345, 1.034, 23.161], [4.561, 1.128, 19.674], [1.086, 7.804, 18.035], [5.144, 2.427, 16.104], [2.942, 3.992, 17.871], [2.902, 1.489, 17.868], [6.636, 1.282, 12.409], [8.293, 1.078, 19.531], [9.845, 2.506, 21.769], [4.6, 10.238, 23.536], [4.589, 3.879, 19.898], [4.597, 4.985, 23.525], [4.5, 9.153, 19.881], [1.065, 6.41, 19.623], [0.834, 1.187, 19.161], [4.38, 8.031, 18.078], [9.846, 5.034, 21.567], [6.344, 2.506, 21.768], [8.094, 3.621, 22.05], [2.846, 7.76, 21.772], [1.154, 3.922, 19.82], [4.606, 2.564, 18.12], [2.846, 1.036, 23.162], [8.145, 9.069, 19.916], [1.096, 7.426, 23.583], [6.162, 7.393, 15.17], [5.069, 6.152, 12.109], [0.789, 6.33, 14.91], [1.831, 5.71, 13.551], [6.657, 1.895, 15.494], [2.77, 9.266, 17.878], [0.621, 10.416, 14.782], [2.984, 9.107, 14.237], [1.374, 1.393, 14.642], [0.201, 4.043, 11.995], [7.65, 7.526, 16.146], [6.428, 3.978, 17.954], [8.484, 4.84, 15.588], [9.136, 2.004, 12.748], [1.238, 6.319, 11.109], [0.59, 5.059, 15.907], [2.807, 6.72, 17.93], [1.285, 7.685, 15.915], [9.853, 6.633, 17.842], [9.762, 6.64, 14.296], [6.33, 8.909, 18.089], [9.076, 9.24, 13.695]]}, "run_times": ["melt and quench of 2 cells with the learned potential PET-MAD, 64 runs (166 atoms): 2,913 to 5,235 s each on 4 vCPUs (AMD EPYC, Intel Xeon).", "r²SCAN relaxation, 128 runs (166 atoms): 122 to 1,188 s each on 16 vCPUs (AMD EPYC, Intel Xeon).", "HSE06 single point, 4 runs (166 atoms): 581 to 1,053 s each on 16 vCPUs (AMD EPYC)."]}